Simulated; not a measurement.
{"series": "PtI*, on the clean faces of conductors", "what_changes": "the face", "about": "These values are gathered from the members' own records, and the series may have further members that aren't given here. A pair of members is compared in the methods that have both. The methods disagree on it if two put it in opposite orders, each by more than any stated margin, and it's otherwise too close to tell if one is within that margin. Signs are counted likewise. A percentage is null where the mean size is within the margin. Agreement between methods doesn't show that they're right.", "quantities": [{"quantity": "the energy of Pt(solid) + HI(g) → PtI* + 0.5 H2(g), in eV", "methods_and_checks": ["Plane-wave PAW DFT. rev-vdW-DF2 made the structures and vibrations, from starts that learned potentials proposed, and r²SCAN+rVV10, optB88-vdW and RPBE are single points on those structures. optB88-vdW is close kin to rev-vdW-DF2, so their agreement shows little, and RPBE has no dispersion, so it binds large fragments too weakly. A star marks what is adsorbed. Each fragment is alone in its cell on a clean face, where a film that grows is crowded and rough. Energies are electronic, with no zero-point energy unless they say so. Against 9 binding energies of H, O and small molecules on Ru, Rh and Ir, derived from measurements, the mean absolute error was 0.33 eV (29% of the mean size) in rev-vdW-DF2, 0.49 (43%) in r²SCAN+rVV10, 0.33 (29%) in optB88-vdW and 0.29 (25%) in RPBE. In rev-vdW-DF2, all of them were too strong. RPBE's error is mostly that of NH₃ and two alkanes, which it binds too weakly or not at all. In rev-vdW-DF2, 7 differences between them of over 0.2 eV (0.61 on average) were 25% off, and 100% had the right sign. So rev-vdW-DF2 missed our pass mark (0.2 eV and 25%, with differences under 50% off and 85% right in sign). Trends between faces are barely tested. No measured case had a halogen, a precursor or a large ligand, or was on Mo or a compound. In all 26 whole reactions that were checked against tabulated enthalpies (of metal halides, carbonyls and RuO₄), all four methods put the way from the gaseous precursor to the film too far uphill, by a mean 1.6 to 1.9 eV a molecule (47% to 57% of the mean size). Their spread doesn't show this error, and how it's shared among the steps is unknown."], "members": [{"member": "Pt(111)", "rev-vdW-DF2": -0.81, "r²SCAN+rVV10": -1.03, "optB88-vdW": -0.87, "RPBE": -0.36}, {"member": "PtSi(011)", "rev-vdW-DF2": -1.25, "r²SCAN+rVV10": -1.42, "optB88-vdW": -1.3, "RPBE": -1.36}], "agreement": {"margin": 0.05, "all methods but RPBE": {"on_each_member's_sign": {"agree": 2, "disagree": 0}, "on_each_pair's_order": {"agree": 1, "disagree": 0}}, "all methods": {"on_each_member's_sign": {"agree": 2, "disagree": 0}, "on_each_pair's_order": {"agree": 1, "disagree": 0}}, "r²SCAN+rVV10 against rev-vdW-DF2": {"on_each_member's_sign": {"agree": 2, "disagree": 0}, "on_each_pair's_order": {"agree": 1, "disagree": 0}, "mean_difference": -0.195, "mean_absolute_difference_as_percent_of_the_mean_size": 18.9, "mean_absolute_difference_in_changes_between_members_as_percent_of_their_mean_size": 11.4}, "optB88-vdW against rev-vdW-DF2": {"on_each_member's_sign": {"agree": 2, "disagree": 0}, "on_each_pair's_order": {"agree": 1, "disagree": 0}, "mean_difference": -0.055, "mean_absolute_difference_as_percent_of_the_mean_size": 5.3, "mean_absolute_difference_in_changes_between_members_as_percent_of_their_mean_size": 2.3}, "RPBE against rev-vdW-DF2": {"on_each_member's_sign": {"agree": 2, "disagree": 0}, "on_each_pair's_order": {"agree": 1, "disagree": 0}, "mean_difference": 0.17, "mean_absolute_difference_as_percent_of_the_mean_size": 27.2, "mean_absolute_difference_in_changes_between_members_as_percent_of_their_mean_size": 127.3}}}]}